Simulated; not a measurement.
{"formula": "ZrTi2Ir2In3", "space_group": "Amm2", "property": "Mössbauer parameters", "of": {"nucleus": "193Ir"}, "method": {"name": "r²SCAN", "program": "dft", "known_error": "These runs use's own PAW data, which differ from the ground state's."}, "notes": ["Spin–orbit coupling is left out, which can move the gradients at and beside Ir and In. In our tests it moved some heavy elements' by next to nothing, and Bi's in Bi₂Se₃ by over half."], "structure": {"cell": {"a": 3.103, "b": 12.882, "c": 7.406}, "sites": [["Zr", "2a", 0, 0, 0], ["Ti", "4d", 0, 0.2097, 0.3698], ["Ir", "4e", 0.5, 0.1717, 0.0834], ["In", "2b", 0.5, 0, 0.3521], ["In", "4e", 0.5, 0.1191, 0.6954]], "relaxed_in": "r²SCAN", "starting_structure": "a calculated one from the Open Quantum Materials Database"}, "values": {"sites": {"Ir": {"isomer_shift_mm_per_s": 1.45, "quadrupole_splitting_mm_per_s": 2.49, "Vzz_1e21_V_per_m2": 15.9, "asymmetry": 0.28, "Vzz_axis": "along a"}}}, "ground_state": {"method": "r²SCAN", "program": "dft", "energy_above_hull_meV_per_atom": 24, "magnetic_order": "none"}, "notes_on_the_results": {"notes": ["The parameters are for atoms at rest. Velocities are for the γ ray of 73 keV. The splitting has the sign of eQVzz, for the ground level's tabulated quadrupole moment Q of +751 mb (Stone, IAEA, INDC(NDS)-0833, 2021).", "By Löwdin's projections in the DFT code, Ir's d orbitals hold 8.00 electrons, and dxy + dx²−y² − (dxz + dyz)/2 − dz² is +0.12, with z along the axis of Vzz. These counts move charge from anions to cations, so they compare only between sites with like neighbours, and to about 0.03 electron. A positive imbalance makes Vzz more positive, but uneven p orbitals, which aren't counted, often outweigh it.", "The isomer shift is against Ir metal, from the density at the nucleus by a straight line that is fitted to the measured shifts of 7 sites. So few sites make the known error itself unsure, and five of them are complex ions, which we calculated in salts of our own choice."]}, "run_times": {"this_property": ["r²SCAN single point with electric field gradients (8 atoms, 2,688 k-points): 3.0 min on 4 vCPUs (Intel Xeon).", "r²SCAN single point with electric field gradients on a coarser k-mesh as a check (8 atoms, 1,360 k-points): 62 s on 4 vCPUs (Intel Xeon).", "r²SCAN single point (8 atoms, 600 k-points): 45 s on 4 vCPUs (AMD EPYC).", "Together these used 19 vCPU-minutes."]}}